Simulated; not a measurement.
{"material": "amorphous Hf₇₅Ta₂₀La₅ oxide", "nominal_atomic_percent": {"Hf": 24.39, "La": 1.63, "O": 67.48, "Ta": 6.5}, "how_its_cells_were_made": "The learned potential PET-MAD-S 1.6 cooled 6 melts of about 98 atoms (starting temperature 4200 to 4400 K) at 93 to 98 K/ps, with its pressure corrected to DFT's, to 45% of their starting temperature, and then to 300 K in a few ps. VASP, in r²SCAN+rVV10 without spin, then relaxed each glass's atoms and volume at 0 K. Springs kept the hot anions from pairing. So fast a quench leaves more disorder than a real glass has, and the composition may really crystallise or unmix.", "cell": "Number 2 of 6. One cell's values scatter about the glass's.", "atoms_in_the_cell": {"Hf": 24, "La": 1, "O": 67, "Ta": 7}, "structure": {"method": "A learned potential's quench, last relaxed in r²SCAN+rVV10 by our DFT code.", "cubic_cell_side_angstrom": 10.817, "positions_angstrom": {"Hf": [[4.73, 4.36, 10.43], [4.97, 4.62, 5.07], [10.08, 6.41, 8.83], [6.98, 0.74, 9.92], [7.9, 2.94, 1.59], [2.69, 5.94, 2.62], [7.36, 3.79, 7.99], [3.3, 2.22, 3.52], [7.22, 2.39, 4.68], [8.95, 0.66, 6.7], [0.22, 2.72, 8.18], [0.08, 5.55, 5.54], [4.16, 1.82, 8.08], [0.23, 8.85, 3.49], [1.74, 8.34, 0.27], [7.38, 5.8, 10.72], [10.53, 4.33, 2.67], [2.73, 7.87, 5.86], [2.55, 4.74, 7.25], [7.78, 5.98, 3.32], [3.46, 9.02, 2.82], [6.22, 10.62, 2.58], [3.74, 0.82, 0.6], [7.85, 8.84, 9.07]], "La": [[10.54, 0.78, 0.59]], "O": [[7.41, 3.89, 3.35], [5.45, 9.65, 4.26], [5.32, 6.19, 0.31], [0.75, 3.06, 10.34], [5.82, 0.9, 0.8], [0.11, 0.12, 3.41], [5.93, 9.74, 9.69], [3.78, 5.86, 6.14], [9.05, 2.62, 7.67], [8.11, 10.8, 8.38], [2.51, 10.04, 1.16], [4.16, 0.4, 2.75], [6.57, 7.38, 9.55], [5.92, 5.86, 3.96], [7.33, 1.42, 2.89], [9.42, 6.12, 6.86], [4.23, 2.41, 10.07], [7.22, 8.81, 6.97], [2.3, 1.23, 4.9], [10.59, 9.25, 1.32], [0.22, 1.0, 6.61], [1.52, 7.84, 2.35], [10.7, 7.67, 5.16], [7.91, 7.33, 4.84], [3.43, 8.2, 9.76], [9.46, 5.03, 4.23], [4.49, 8.48, 6.5], [6.81, 3.92, 6.09], [9.85, 2.56, 2.0], [7.11, 0.61, 5.77], [3.5, 7.51, 1.29], [2.12, 1.99, 7.97], [3.08, 4.85, 9.19], [0.9, 3.83, 6.34], [8.98, 7.34, 10.39], [0.94, 9.56, 9.71], [1.16, 5.58, 3.88], [9.6, 7.43, 2.77], [5.17, 2.55, 4.39], [0.89, 5.26, 1.4], [9.55, 8.27, 8.06], [9.29, 1.97, 5.01], [4.07, 3.42, 6.87], [0.9, 6.66, 10.14], [3.15, 4.77, 0.84], [3.17, 0.22, 9.39], [10.79, 0.9, 9.06], [5.24, 9.18, 1.45], [9.43, 9.83, 5.61], [0.56, 4.76, 8.62], [0.97, 2.95, 3.62], [3.52, 4.32, 3.63], [8.41, 1.78, 10.78], [6.01, 4.86, 8.94], [6.53, 3.94, 0.49], [4.74, 0.3, 6.96], [2.71, 2.11, 1.59], [8.32, 9.88, 10.77], [3.53, 7.28, 3.94], [8.62, 5.03, 9.21], [6.33, 2.12, 8.53], [2.07, 9.25, 4.38], [1.93, 9.41, 7.1], [1.49, 6.5, 6.82], [7.94, 9.59, 2.56], [7.34, 7.08, 1.57], [8.78, 4.91, 1.48]], "Ta": [[9.0, 8.05, 6.11], [5.74, 9.79, 6.12], [1.54, 4.76, 10.47], [8.79, 8.44, 1.36], [1.57, 10.7, 8.36], [0.43, 1.46, 4.66], [5.01, 8.08, 10.66]]}}, "density": {"method": "The volume that VASP's r²SCAN+rVV10 gave after the learned potential's quench.", "known_error": "It was 4% from the measured density (root mean square) in 45 oxide glasses and dense films.", "g_per_cm3": 8.87}, "thermal_conductivity": {"method": "Calculated by the harmonic theory of Allen and Feldman, in r²SCAN+rVV10 without spin, by our plane-wave PAW DFT code. That relaxed the cell's atoms again at its volume, to 0.003 eV/Å, and found its force constants by perturbation theory, at 500 eV and Γ. They were interpolated to 4×4×4 wavevectors, with the long-ranged forces of the Born charges. A mode's diffusivity sums its couplings to the others by the heat flux, and we gave that sum's delta function a Gaussian's standard deviation of 1.1 meV, which is four spacings of the lower half of the modes. The modes have Bose–Einstein statistics, and the structure is frozen at every temperature. Anharmonicity, the long free paths of sound waves, any electrons' heat and a film's interfaces are left out.", "known_error": "It usually reads low, and it failed its check on films. For about 55 bulk oxide glasses at room temperature, it gave a median 0.8 of the measured value, and 0.65 to 1.1 for eight in ten. About a quarter of those were measured as diffusivities, which we multiplied by our own heat capacities. For 19 oxide and nitride films the median was 0.8 too, but that range was 0.5 to 1.6, and it predicted the changes between one laboratory's films no better than assuming none. In–Zn and In–Ga–Zn oxides read 0.45 to 0.75, and no oxide of Hf or Zr could be checked. Other temperatures are nearly unchecked, and the cold values can be much lower still, as Si₃N₄'s was at 100 K.", "at_300_k_w_per_m_k": 0.771, "along_x_y_and_z_at_300_k_w_per_m_k": [0.739, 0.785, 0.79], "by_temperature_w_per_m_k": {"100 K": 0.384, "150 K": 0.524, "200 K": 0.633, "250 K": 0.713, "300 K": 0.771, "400 K": 0.845, "500 K": 0.887, "600 K": 0.913}}, "dielectric_response": {"method": "Perturbation theory in r²SCAN+rVV10 by our DFT code, on a shifted 2×2×2 mesh, with the ions' part from the harmonic modes at Γ. One soft mode can dominate that part in a cell.", "known_error": "These weren't themselves checked against measurements. In 356 oxide cells both constants were a median 2% above those of a method in VASP, whose static constant erred by about 25% against measured oxides. That one was 1.6 to 1.8 times too high for five of nine films with much La or Zr, and only 0.4 to 0.6 of the four highest measured constants, those of Nb₂O₅, SrTa₂O₆, LaLuO₃ and a bismuth borate.", "electronic_dielectric_constant": 4.32, "static_dielectric_constant": 17.6, "mean_born_charges_e": {"Hf": 5.05, "La": 4.41, "O": -2.46, "Ta": 5.64}}, "run_times": ["r²SCAN+rVV10 relaxation, perturbation theory with a field and Allen–Feldman sums in our DFT code (99 atoms): 771 s on 16 vCPUs (AMD EPYC)."]}